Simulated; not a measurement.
{"step": "Al(C2H5)3* → Al(C2H5)2* + C2H5*", "face": "NiAl(110)", "about": "Part of a network of reactions for the thermal atomic layer deposition of NiAl on itself. The slab was cut from the crystal at rev-vdW-DF2's lattice (a = 2.881 Å), and is 6.2 Å thick, with its lowest 50% of atoms held and Al and Ni outermost. In rev-vdW-DF2 it had the lowest surface energy of 8 endings of 5 low-index faces that aren't polar, each in its smallest cell, at chemical potentials midway between those of the film's equilibria with its two neighbouring solids. In rev-vdW-DF2's tests of this slab with Cl, CO and an adatom, a finer k-mesh than the energies' moved an energy of adsorption by up to 0.02 eV (1.2%), a wider cell (where the site was the same) by 0.01 eV (1.1%), and more held layers by 0.04 eV (2.9%), where the percentages are of those energies' mean size.", "method": "Plane-wave PAW DFT in our DFT code. rev-vdW-DF2 made the structures and vibrations, from starts that learned potentials proposed, and r²SCAN+rVV10, optB88-vdW and RPBE are single points on those structures. optB88-vdW is close kin to rev-vdW-DF2, so their agreement shows little, and RPBE has no dispersion, so it binds large fragments too weakly. A star marks what is adsorbed. Each fragment is alone in its cell on a clean face, where a film that grows is crowded and rough. Energies are electronic, with no zero-point energy unless they say so. The slab is Al32Ni32, with its lowest 32 atoms held, in a cell of 0.94 nm² by 25 Å, with a dipole correction. Its k-mesh is 2×2 shifted for structures and 3×3 for energies, which are extrapolated from a Gaussian smearing of 0.2 eV. Each energy had a search for lower electronic states. rev-vdW-DF2's also tested for a magnet, and the other methods have spin only where it found one. Wavenumbers are with the slab held still, so by the reduced mass the stretch of a bond to one of its atoms is too low, by up to about half where that atom is much the lighter. Reactants and products are each at their lowest found, and apart, from runs that aren't among those timed here. For a metal complex that any cycle doses, a whole silane, H2, O2, O3 and N2O, that is only among the forms in which it lands from the gas. Free molecules and solids were relaxed in rev-vdW-DF2 too, in cells and meshes of their own, and each method has one cutoff for them and the slab. Atoms count as bonded within 1.22 times the sum of their covalent radii plus 0.1 Å, and hollows of different stacking aren't told apart.", "search": "The learned potential PET-MAD began 18 scans and 40 guesses with the bonds half made, and refined the lowest, which it also tried at 24 other places. Another learned potential climbed from 32 copies of the lowest tops. DFT tried 3 of the lowest paths, and a lower one may exist. Moves between sites and conformers are taken to be faster than the step. One calculator jumped between all these structures, which is the likely cause of any warning on its trajectory's energy.", "known_errors": ["Against 15 barriers of small molecules on Ru, Rh, Ir and NiAl, derived from measurements (three are those of functionals that match molecular beams, one of them RPBE), the mean absolute error was 0.41 eV (46% of the mean size) in rev-vdW-DF2, 0.50 (55%) in r²SCAN+rVV10, 0.35 (39%) in optB88-vdW and 0.16 (18%) in RPBE. On average rev-vdW-DF2 put the 7 from the gas 0.56 eV (77%) too low, the 5 splittings on the surface 0.29 eV (31%) too low and the 3 recombinations 0.28 eV (22%) too high. In rev-vdW-DF2, 29 differences between them of over 0.2 eV (0.87 on average) were 58% off, and 86% had the right sign. So rev-vdW-DF2 missed our pass mark (0.2 eV and 25%, with differences under 50% off and 85% right in sign). RPBE met it. Trends between faces are barely tested. No measured case had a halogen, a precursor or a large ligand, or was on Mo or a silicide.", "In all 26 whole reactions that were checked against tabulated enthalpies (of metal halides, carbonyls and RuO₄), all four methods put the way from the gaseous precursor to the film too far uphill, by a mean 1.6 to 1.9 eV a molecule (47% to 57% of the mean size). Their spread doesn't show this error, and how it's shared among the steps is unknown.", "A random 162 steps were searched again on PET-MAD alone, about three times as hard and from another seed. In rev-vdW-DF2 its top was over 0.1 eV lower (about 14% of a typical barrier) in 24, and that much higher in 11. Only 10 of the lower ones were converged saddles that lead to the products, and those were at most 0.5 eV lower.", "As a test of the program alone, VASP made r²SCAN+rVV10 single points on the same structures for 1099 steps of smaller fragments without spin. Its barriers differed from our DFT code's by a mean 0.004 eV (0.6% of their mean size), and by at most 0.03."], "outcome": "The top is a saddle that was converged on DFT's forces, with a negative curvature along its mode. DFT relaxations from its two sides gave the structures before and after it. Those could stop at 0.05 eV/Å, so either may be a shelf and no true minimum.", "top_above_the_reactants_eV": {"r²SCAN+rVV10": 0.19, "optB88-vdW": 0.27, "RPBE": 0.26}, "top_above_the_free_molecule_eV": {"r²SCAN+rVV10": -1.18, "RPBE": 0.42, "signs": "differ, but only by RPBE's"}, "reaction_energy_eV": {"rev-vdW-DF2": -0.11, "r²SCAN+rVV10": -0.06, "optB88-vdW": -0.11, "RPBE": -0.32, "range": "0.26 eV, 173% of their mean size (0.05 eV without RPBE)", "signs": "agree"}, "rates": {"about": "By transition-state theory, at kT/h over the highest in free energy of the top and the two sides, with no tunnelling, diffusion or count of equivalent paths. Where two fragments meet, a constant is per site, and is to be multiplied by both coverages. The adsorbate's atoms vibrate harmonically on a rigid slab, with imaginary modes and those under 50 cm⁻¹ raised to that, which understates the entropy of what is loosely bound.", "°C": [200, 300, 400], "forward": {"rev-vdW-DF2_zero_point_change_to_the_top_eV": -0.03, "rev-vdW-DF2_prefactor_over_the_top_at_300_°C_per_s": "1.4e+13", "log10_rate_constant_per_s": {"rev-vdW-DF2": [11.1, 11.5, 11.8], "r²SCAN+rVV10": [11.3, 11.7, 11.9], "optB88-vdW": [10.5, 11.0, 11.3], "RPBE": [10.6, 11.1, 11.4], "range": [0.8, 0.7, 0.6], "range_without_RPBE": [0.8, 0.7, 0.6]}}, "backward": {"rev-vdW-DF2_zero_point_change_to_the_top_eV": -0.01, "rev-vdW-DF2_prefactor_over_the_top_at_300_°C_per_s": "6.0e+11", "log10_rate_constant_per_s": {"rev-vdW-DF2": [8.4, 9.0, 9.4], "r²SCAN+rVV10": [9.2, 9.6, 10.0], "optB88-vdW": [7.8, 8.5, 9.0], "RPBE": [5.7, 6.8, 7.5], "range": [3.5, 2.8, 2.5], "range_without_RPBE": [1.4, 1.1, 1.0]}}, "from_the_gas": {"about": "Of an ideal gas that is trapped at every collision, and then either leaves or takes this step, on 15 sites a nm².", "collisions_per_site_and_s_at_10_Pa": [7600.0, 6900.0, 6300.0], "log10_chance_per_collision": {"rev-vdW-DF2": [0.0, 0.0, 0.0], "r²SCAN+rVV10": [0.0, 0.0, 0.0], "optB88-vdW": [0.0, 0.0, 0.0], "RPBE": [-10.3, -9.3, -8.7], "range": [10.3, 9.3, 8.7], "range_without_RPBE": [0.0, 0.0, 0.0]}}}, "in_rev-vdW-DF2": {"apart": {"Al(C2H5)3*": "Al to 2 Al and 2 Ni; C to 1 Al", "Al(C2H5)2*": "Al to 2 Al and 2 Ni", "C2H5*": "C to 1 Al"}, "along_the_path": {"before": {"eV_against_the_top_on_the_structures_mesh": -0.12, "parting_Al1–C16_Å": 2.33, "bonded": "Al to 2 Al and 2 Ni; C to 1 Ni"}, "top": {"eV_against_the_top_on_the_structures_mesh": 0.0, "parting_Al1–C16_Å": 3.17, "bonded": "Al to 2 Al and 2 Ni; C to 1 Ni"}, "after": {"eV_against_the_top_on_the_structures_mesh": -0.28, "parting_Al1–C16_Å": 3.88, "bonded": "Al to 2 Al and 2 Ni; C to 1 Al"}}, "at_the_top": {"bonds_to_the_slab_Å": {"Al1–Ni(s)": [2.38, 2.91], "Al1–Al(s)": [2.95, 3.09], "C16–Ni(s)": [2.12]}, "own_bonds_Å": {"Al1–C2": 2.02, "C2–C5": 1.54, "Al1–C9": 2.0, "C9–C12": 1.54, "C16–C19": 1.54}, "bader_charge_e": 0.15, "bader_charges_e": {"Al1": 1.95, "C2": -0.65, "C5": 0.02, "C9": -0.64, "C12": 0.03, "C16": -0.32, "C19": -0.0}, "work_function_eV": {"clean": 4.89, "with_it": 4.38}, "d_band_centre_of_the_bonded_atoms_when_clean_eV": -1.53, "largest_move_of_a_slab_atom_Å": 0.33, "wavenumbers_cm-1": "55i 27 37 55 66 73 84 92 114 144 149 172 179 191 215 221 253 296 334 506 523 554 588 648 863 878 905 924 934 938 950 962 972 1119 1149 1157 1197 1207 1214 1353 1361 1362 1384 1385 1393 1422 1432 1434 1437 1444 1452 2834 2881 2889 2896 2901 2905 2906 2922 2937 2941 2946 2957 2973 2981 3009", "structure_Å": "Al1 0.00 0.00 2.08; C2 1.14 -1.26 3.17; H3 0.53 -1.42 4.08; H4 1.27 -2.26 2.72; C5 2.51 -0.68 3.56; H6 3.16 -0.57 2.67; H7 2.43 0.31 4.02; H8 3.04 -1.33 4.27; C9 -1.01 1.25 3.28; H10 -1.37 0.65 4.14; H11 -1.91 1.67 2.80; C12 -0.11 2.39 3.78; H13 0.76 2.01 4.34; H14 0.28 3.00 2.95; H15 -0.66 3.08 4.45; C16 -2.23 -2.25 1.98; H17 -1.25 -2.24 2.50; H18 -2.51 -3.32 2.00; C19 -3.27 -1.47 2.81; H20 -4.30 -1.65 2.47; H21 -3.23 -1.80 3.86; H22 -3.11 -0.38 2.79; Al(s) -2.12 0.75 -0.05; Al(s) 1.23 -1.65 -0.03; Ni(s) 0.39 0.70 -0.16; Ni(s) -1.39 -1.66 0.12"}}, "notes": ["In RPBE the reactant lies above the free molecule at this structure, so that method's rates here mean little."], "run_times": ["a search for a fragment's poses with the learned potential PET-MAD (86 atoms): 946 s on 16 vCPUs (AMD EPYC).", "a search for a step's saddles with the learned potential PET-MAD (86 atoms): 812 s on 16 vCPUs (AMD EPYC).", "rev-vdW-DF2 search for a saddle and its ends in our DFT code, with the learned potential PET-MAD choosing the steps, 2 runs (86 atoms): 86 to 509 s each on 16 vCPUs (AMD EPYC).", "rev-vdW-DF2 relaxation of a slab in our DFT code (64 atoms): 23 s on 16 vCPUs (AMD EPYC).", "rev-vdW-DF2 single point on a slab in our DFT code, with a search for lower electronic states, 3 runs (64 to 86 atoms): 12 to 236 s each on 16 vCPUs (AMD EPYC).", "r²SCAN+rVV10 single point on a slab in our DFT code, with a search for lower electronic states, 2 runs (64 to 86 atoms): 68 to 178 s each on 16 vCPUs (AMD EPYC).", "optB88-vdW single point on a slab in our DFT code, with a search for lower electronic states, 2 runs (64 to 86 atoms): 25 to 33 s each on 16 vCPUs (AMD EPYC).", "RPBE single point on a slab in our DFT code, with a search for lower electronic states, 2 runs (64 to 86 atoms): 17 to 31 s each on 16 vCPUs (AMD EPYC).", "searches for saddles and their ends with a learned potential, and not DFT (86 atoms): 29 s on one shared H100.", "rev-vdW-DF2 force constants of an adsorbate by finite differences in our DFT code, 4 runs (86 atoms): 335 to 479 s each on 16 vCPUs (AMD EPYC)."]}